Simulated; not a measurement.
{"formula": "C10H18O4Sn2", "space_group": "P-1", "property": "refractive index and optical absorption", "method": {"name": "r²SCAN+rVV10 by independent particles, moved to HSE06's gap, without excitons, local fields, phonons or spin–orbit coupling", "program": "dft", "known_error": "In our tests on 54 crystals with direct gaps over 1.2 eV, it missed the refractive index measured below the gap by 3% on average, while Abbe numbers were about a quarter too high, and absorption near the edge was often only half the measured."}, "notes": ["Local fields would lower the index and the absorption most for light polarised perpendicular to its layers. In our tests on four layered semiconductors, that index less the one within the layers was 0.2 to 0.6 too high, so a large birefringence may be half the real one, and a small one many times too small or of the wrong sign.", "The remaining notes are on the crystal's structure and ground state.", "The gap in r²SCAN+rVV10 is typically 20 to 30% too narrow, by our tests."], "caution": "The crystal's structure or ground state is in some doubt; see the notes after the results.", "structure": {"cell": {"a": 6.52, "b": 10.048, "c": 10.996, "alpha": 105.17, "beta": 102.02, "gamma": 90.57}, "sites": [["Sn", "2i", 0.0693, 0.2432, 0.2646], ["Sn", "2i", 0.4358, 0.2569, 0.7883], ["H", "2i", 0.0771, -0.0286, 0.156], ["H", "2i", 0.0533, 0.3545, 0.7195], ["H", "2i", 0.1746, 0.0647, 0.0603], ["H", "2i", 0.1841, 0.4968, 0.4266], ["H", "2i", 0.2054, 0.8192, 0.2887], ["H", "2i", 0.2351, 0.4094, 0.6396], ["H", "2i", 0.2523, 0.7526, 0.6163], ["H", "2i", 0.244, 0.4939, 0.8046], ["H", "2i", 0.3273, 0.471, 0.3017], ["H", "2i", 0.339, 0.0476, 0.2058], ["H", "2i", 0.3344, 0.8536, 0.7787], ["H", "2i", 0.3275, 0.6703, 0.7421], ["H", "2i", 0.3881, 0.2756, 0.0309], ["H", "2i", 0.3784, 0.7642, 0.4121], ["H", "2i", 0.4024, 0.3922, 0.4307], ["H", "2i", 0.3632, 0.7866, 0.9887], ["H", "2i", 0.4052, 0.0999, 0.9466], ["H", "2i", 0.418, 0.9326, 0.393], ["C", "2i", 0.0106, 0.5858, 0.9649], ["C", "2i", 0.0737, 0.0779, 0.4753], ["C", "2i", 0.0899, 0.033, 0.593], ["C", "2i", 0.1504, 0.5262, 0.0571], ["C", "2i", 0.1787, 0.0592, 0.1582], ["C", "2i", 0.2138, 0.3953, 0.7313], ["C", "2i", 0.2707, 0.4234, 0.3678], ["C", "2i", 0.2507, 0.7577, 0.7165], ["C", "2i", 0.3673, 0.8251, 0.3424], ["C", "2i", 0.4703, 0.2056, 0.9666], ["O", "2i", 0.0262, 0.6898, 0.924], ["O", "2i", 0.1662, 0.1728, 0.4488], ["O", "2i", 0.196, 0.0721, 0.7065], ["O", "2i", 0.3323, 0.5529, 0.1261]], "relaxed_in": "r²SCAN+rVV10", "starting_structure": "a calculated one from the Materials Cloud three-dimensional crystals database, as copied in the data set Massive Atomic Diversity"}, "values": {"refractive_index_at_long_wavelengths": 1.71, "electronic_permittivity": 2.93, "refractive_index_at_589_nm": 1.75, "refractive_index_at_589_nm_by_polarisation": {"at 46° from a": 1.63, "at 41° from c": 1.79, "at 34° from b": 1.81}, "birefringence_at_long_wavelengths": 0.155, "birefringence_at_589_nm": 0.179, "abbe_number": 27, "onset_of_direct_absorption_at_1_per_μm_eV": 4.76, "onset_above_band_gap_eV": 0.3, "onset_of_direct_absorption_at_10_per_μm_eV": 4.85, "direct_absorption_at_589_nm_per_μm": 0, "efficiency_of_an_ideal_solar_cell_0.5_μm_thick_by_direct_absorption_percent": 0.0}, "ground_state": {"method": "r²SCAN+rVV10", "program": "dft", "energy_above_hull_meV_per_atom": 236, "magnetic_order": "none"}, "notes_on_the_results": {"notes": ["Every transition is moved up by 1.15 eV, which makes the least direct gap 4.46 eV, as in HSE06. That is also its band gap.", "The transition across r²SCAN+rVV10's least direct gap, at Γ, is forbidden or nearly so: its Kane energy 2|p|²/m is under 0.01 eV. The first transition at that point whose mean Kane energy is 1 eV or more lies 0.58 eV higher.", "Some polarisation reaches 1 per μm at 4.62 eV, and at 4.88 eV all of them do, a spread of 0.26 eV. The first polarisation lies at 28° from b and the last at 47° from a, 90° apart. In between, the strongest absorption falls back to 0.48 per μm, at 4.72 eV.", "Up to 11 eV, the mean ε₂, smoothed by 0.1 eV, has peaks of 7.4 at 5.1 eV, 0.65 at 6.3 eV and 4.8 at 8.3 eV.", "The onsets share the error of HSE06's gap. In our tests on crystals other than halides to which it gave 4 to 6 eV, HSE06 missed 14 measured band gaps by 0.4 eV on average, nearly always too narrow, and 28 edges of absorption by as much, either way.", "The remaining notes are on the crystal's structure and ground state.", "The crystal's relaxation moved far from the starting structure."]}, "run_times": {"this_property": ["HSE06 single point with band energies (68 atoms, 12 k-points, bands at 7 k-points): 46 s on 32 vCPUs (AMD EPYC).", "r²SCAN+rVV10 single point with independent-particle optics (68 atoms, 36 k-points, 18-point k-mesh for the optics, 274 bands, k·p interpolation between the k-points): 60 s on 16 vCPUs (AMD EPYC).", "r²SCAN+rVV10 single point with independent-particle optics (68 atoms, 36 k-points, 1 k-point for the optics, 95 empty bands): 41 s on 16 vCPUs (AMD EPYC).", "Together these used 51 vCPU-minutes."]}}